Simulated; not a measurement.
{"formula": "Na3AlF6", "space_group": "Immm", "property": "Seebeck coefficient against doping and temperature", "of": {"carriers": "electrons"}, "method": {"name": "Boltzmann equation at a constant relaxation time, on HSE06's bands with spin–orbit coupling, as our own script fitted them to its levels and r²SCAN's", "program": "The DFT code and BoltzTraP2 26.3.1", "known_error": "In our only tests with gaps over 1 eV in r²SCAN, on three oxides and TiCoSb, whose gaps reach 2.2 eV, it fell short of all 14 measured coefficients, typically by a third."}, "notes": ["BoltzTraP2 interpolated the bands from 170 k-points that symmetry leaves distinct, and misses further points near the edges by about 1 meV.", "Each mass is that of one parabolic band with as many electrons and the same conductivity or Seebeck coefficient.", "The values without an axis are for grains of all orientations side by side.", "While one sign of carrier conducts, the coefficient depends on how the relaxation time changes with energy, and not on its length. The second set of values has scattering in proportion to the density of states, which in doped crystals missed measurements by more, nearly always falling short, and sometimes had the wrong sign.", "The highest power factor is sought among the dopings of 10¹⁷ to 10²¹ per cm³ that give the coefficient the carriers' own sign, and leave the Fermi level within 0.5 eV of the gap.", "Doping only moves the Fermi level in the static crystal's bands, which is crude at 10²¹ per cm³. Phonon drag and polarons are left out, and whether the crystal can be so doped or so heated isn't calculated.", "The remaining notes are on the crystal's structure and ground state.", "A real form can lie above another if it is made at high pressure or temperature. DFT can also misrank two forms, as r²SCAN puts rutile above anatase, and hcp Co above bcc.", "The gap of a halide in r²SCAN is typically 25 to 35% too narrow, by our tests."], "caution": "Some of these results are doubtful; see the notes after them.", "structure": {"cell": {"a": 5.445, "b": 5.711, "c": 7.905}, "sites": [["Na", "2a", 0, 0, 0], ["Na", "4j", 0.5, 0, 0.281], ["Al", "2c", 0.5, 0.5, 0], ["F", "4i", 0, 0, 0.2726], ["F", "8n", 0.2633, 0.281, 0]], "relaxed_in": "r²SCAN", "starting_structure": "a calculated one from the Materials Project"}, "values": {"net_doping_per_cm3": [1e+18, 1e+19, 1e+20, 1e+21], "seebeck_coefficient_microvolt_per_K": {"300 K": [-425, -233, -79, null], "600 K": [-515, -319, -140, null], "900 K": [-568, -371, -184, null]}, "seebeck_coefficient_with_scattering_by_density_of_states_microvolt_per_K": {"300 K": [-377, -190, -55, null], "600 K": [-468, -274, -104, null], "900 K": [-521, -324, -143, null]}, "seebeck_coefficient_by_axis_microvolt_per_K": {"a": {"300 K": [-425, -233, -79, null], "600 K": [-515, -319, -140, null], "900 K": [-568, -371, -184, null]}, "b": {"300 K": [-425, -233, -79, null], "600 K": [-515, -319, -140, null], "900 K": [-568, -371, -184, null]}, "c": {"300 K": [-425, -233, -79, null], "600 K": [-515, -319, -140, null], "900 K": [-568, -371, -184, null]}}, "conductivity_over_relaxation_time_1e18_per_ohm_m_s": {"300 K": [0.047, 0.47, 4.7, null], "600 K": [0.047, 0.47, 4.6, null], "900 K": [0.046, 0.46, 4.6, null]}, "conductivity_over_relaxation_time_by_axis_1e18_per_ohm_m_s": {"a": {"300 K": [0.047, 0.47, 4.6, null], "600 K": [0.046, 0.46, 4.5, null], "900 K": [0.045, 0.45, 4.5, null]}, "b": {"300 K": [0.048, 0.48, 4.7, null], "600 K": [0.047, 0.47, 4.7, null], "900 K": [0.047, 0.47, 4.6, null]}, "c": {"300 K": [0.047, 0.47, 4.7, null], "600 K": [0.047, 0.47, 4.6, null], "900 K": [0.046, 0.46, 4.6, null]}}, "fermi_level_above_the_conduction_band_bottom_eV": {"300 K": [-0.06, 0.0, 0.13, null], "600 K": [-0.18, -0.06, 0.11, null], "900 K": [-0.32, -0.13, 0.08, null]}, "conductivity_mass_in_electron_masses": {"300 K": [0.59, 0.6, 0.61, null], "600 K": [0.6, 0.6, 0.61, null], "900 K": [0.61, 0.61, 0.62, null]}, "seebeck_mass_in_electron_masses": {"300 K": [0.59, 0.59, 0.59, null], "600 K": [0.59, 0.59, 0.6, null], "900 K": [0.59, 0.6, 0.6, null]}, "highest_power_factor_over_relaxation_time_1e10_W_per_m_K2_s": {"300 K": 3.2, "600 K": 9.0, "900 K": 16}, "doping_at_that_power_factor_per_cm3": {"300 K": 4e+19, "600 K": 1e+20, "900 K": 2e+20}, "seebeck_coefficient_at_that_power_factor_microvolt_per_K": {"300 K": -129, "600 K": -132, "900 K": -133}, "gap_of_these_bands_eV": 8.31}, "ground_state": {"method": "r²SCAN", "program": "dft", "energy_above_hull_meV_per_atom": 68, "magnetic_order": "none"}, "notes_on_the_results": {"notes": ["The bands are r²SCAN's, corrected by a fit to HSE06's own levels at 53 k-points. Near the edges the fit misses a point that is left out of it by about 1 meV, on average.", "The bands have a gap of 8.31 eV, against a gap of 7.02 eV in r²SCAN with spin–orbit coupling.", "Within 0.3 eV of their bottom, the conduction bands have minima at Γ (one valley).", "A null Seebeck coefficient at one doping is where the Fermi level would lie over 0.5 eV beyond the gap, which wasn't calculated.", "The remaining notes are on the crystal's structure and ground state.", "The crystal lies 68 meV per atom above another structure of this formula, a measured one (COD 9012281) in space group P2_1/c."]}, "run_times": {"this_property": ["r²SCAN+SOC single point with band energies, 4 runs (10 atoms, 72 k-points): from 7 s (bands at 25 k-points) to 10 s (bands at 58 k-points) on 16 vCPUs (Intel Xeon), summing to 33 s.", "r²SCAN+SOC single point with band energies (10 atoms, 72 k-points, bands at 13 k-points): 12 s on 4 vCPUs (Intel Xeon).", "Gaussian-process model of a hybrid's correction to the bands, 3 runs: 2 to 5 s each on 4 vCPUs (Intel Xeon), summing to 10 s.", "HSE06+SOC single point with band energies, 2 runs (10 atoms, 48 k-points, light settings): 51 s (bands at 18 k-points) and 76 s (bands at 22 k-points) on 16 vCPUs (Intel Xeon).", "BoltzTraP2, band interpolation and Boltzmann transport (10 atoms, 10 bands, 170 irreducible k-points): 13 s on 4 vCPUs (Intel Xeon).", "BoltzTraP2, band interpolation and search for valleys (10 atoms, 10 bands, 170 irreducible k-points): 6 s on 4 vCPUs (Intel Xeon).", "Together these used 45 vCPU-minutes."]}}